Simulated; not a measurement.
{"formula": "SrNiSn3", "space_group": "Cmmm", "property": "plasma frequency and Fermi velocity", "method": {"name": "r²SCAN", "program": "The DFT code and BoltzTraP2 26.3.1", "known_error": "In our tests on 28 metals, its plasma frequencies missed the measured ones by 13% in the median and were mostly too high, most of all in the magnets Fe and FeSn, at 1.7 and 2.6 times the measured."}, "notes": ["BoltzTraP2 interpolated the bands from 2590 irreducible k-points. The sums over the Fermi surface are at 300 K, without spin–orbit coupling. The plasma frequency is Drude's, unscreened. All electrons are taken to have one mean free path λ, which isn't calculated. Correlations that make electrons heavier are left out."], "structure": {"cell": {"a": 4.531, "b": 24.213, "c": 4.579}, "sites": [["Sr", "4i", 0, 0.1686, 0], ["Ni", "4j", 0, 0.3911, 0.5], ["Sn", "4i", 0, 0.4408, 0], ["Sn", "4j", 0, 0.0594, 0.5], ["Sn", "4j", 0, 0.2865, 0.5]], "relaxed_in": "r²SCAN", "starting_structure": "a calculated one from the Alexandria database"}, "values": {"plasma_frequency_eV": 3.98, "rms_fermi_velocity_1e5_m_per_s": 6.36, "resistivity_times_mean_free_path_1e-16_ohm_m2": 21.2, "lowest_plasma_frequency_eV": 2.5, "highest_plasma_frequency_eV": 4.81, "resistivity_times_mean_free_path_along_best_axis_1e-16_ohm_m2": 15.7, "resistivity_times_mean_free_path_along_worst_axis_1e-16_ohm_m2": 43.6}, "ground_state": {"method": "r²SCAN", "program": "dft", "energy_above_hull_meV_per_atom": 2, "magnetic_order": "none"}, "notes_on_the_results": {"notes": ["The plasma frequency is 4.81 eV along c, 4.25 along a and 2.50 along b, with a root mean square of 3.98. On their own k-mesh, these sums have 0.38 states per eV and atom at the Fermi level.", "The resistivity times λ is 15.7 × 10⁻¹⁶ Ω m² along c, 18.4 along a and 43.6 along b, with a harmonic mean of 21.2."]}, "run_times": {"this_property": ["r²SCAN single point with band energies, 10 runs (10 atoms, 243 k-points): from 9 s (bands at 68 k-points) to 38 s (bands at 1,295 k-points) on 16 vCPUs (AMD EPYC), summing to 4.3 min.", "BoltzTraP2, band interpolation and Boltzmann transport, 5 runs (10 atoms, 6 bands): from 3 s (68 irreducible k-points) to 47 s (2,590 irreducible k-points) on 4 vCPUs (AMD EPYC), summing to 69 s.", "Together these used 73 vCPU-minutes."]}}